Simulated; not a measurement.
{"property": "XPS core-level shifts at a defect", "host": "monoclinic HfO₂", "formula": "HfO2", "space_group": "P2_1/c", "defect": "Mg on a site of Hf next to S on a site of O", "symbol": "Mg_Hf–S_O(0)", "charge": 0, "series": ["Core-level shifts of S in monoclinic HfO₂", "Core-level shifts of Mg in monoclinic HfO₂", "Core-level shifts of the host's atoms around a guest on a site of Hf next to S on a site of O in monoclinic HfO₂"], "method": "Every value is calculated by DFT, and not measured, in the plane-wave PAW program VASP 6.6.1. The cell has 144 sites, on a lattice from r²SCAN in our DFT code, with one mean-value k-point, a cutoff of 410 eV and the PAW files Hf_sv_GW, Mg_GW, O and S_GW. The start is the lowest state of this charge in an earlier search of many sites, shapes and spins, in r²SCAN and HSE06. Its relaxation is in the meta-GGA r²SCAN, as a closed shell. That state's bonds, charges and core levels are used to choose at most three atoms, within 5.5 Å of the defect. On that structure, r²SCAN, the screened hybrid HSE06 and the GGA PBEsol give each one's binding energy as the difference of two total energies (ΔSCF), without and with a whole core hole. Its electron leaves the cell, the valence electrons relax, and the atoms and the other core electrons are held. The hole has no spin, and there is no spin–orbit coupling. Such an energy holds a constant of the PAW file, so only its shift is given, from a reference in the same supercell. Our own code aligns each cell with the perfect one by its far atoms' core levels, and takes out the potential of a charged defect's images, as Kumagai and Oba's point charges (Phys. Rev. B 89, 195205) in the crystal's calculated static permittivity. Bader charges are from critic2, with the smooth valence density summed in the whole density's basins, so they can differ from all-electron ones. The warm-ups start from neutral atoms' density, which in a charged cell draws a harmless warning from VASP's mixer (BRMIX).", "definitions": "A positive shift is to a higher binding energy. It's that between two peaks of one sample, with one Fermi level, in the limit of few defects. A defect that moves the Fermi level also moves all the peaks together, which isn't counted. A charged defect's own potential is counted, with no screening by free carriers or by a nearby defect of the other sign. The initial-state part is from the Kohn–Sham core level in the ground state, and the screening part is the rest, which is negative where the electrons screen the hole better than at the reference. The final state is the one that an SCF with a closed shell reached, and there are no satellites, widths or intensities. Few atoms lie beside a dilute defect, so a shift doesn't show that its peak could be seen. A small v is a vacancy.", "lab_check": "This method missed its lab check, whose mark was a mean miss of 25%. On 36 shifts of a host's atom with one or two known bonds changed, r²SCAN's mean miss was 0.63 eV, or 56% of the measured shifts' mean size (59% in HSE06 and 52% in PBEsol). Of the 34 that were measured at 0.3 eV or more, it gave 33 the right sign and 1 almost no shift, but it gave the smaller shift of Si–H in silicon the wrong sign. All are lines of O, C, Si, Ge or As, so no metal's line was checked, and none was measured at a lone defect in a bulk crystal. They are of the same bond at a surface, at an interface or in a film, where its strain, screening and charge differ. Our shift was too large in 13 of the 14 where our defect was charged (mostly O–H), and too small in 15 of the 22 where it was neutral. On 6 shifts between two forms of a guest, mostly in heavily doped or implanted samples, r²SCAN's mean miss was 2.55 eV (89%), with every sign right. Most of that miss is from two shifts in SiO₂ between forms of opposite charge, which it made about 2.5 times too large.", "known_error": "In our tests in r²SCAN, a cell about twice as large moved 35 shifts at 16 charged defects by a mean 0.02 eV (1.5% of their mean size) and at most 0.08, and 12 shifts at 6 neutral ones by a mean 0.04 eV (6%) and at most 0.15, at a deep defect in silicon. A cutoff of 600 eV with harder PAW files for the light elements moved 20 shifts by a mean 0.01 eV (0.7%). Like atoms' core levels in the perfect cells differ by up to 0.04 eV, and mostly by under 0.01, so a shift of under 0.1 eV means little. Searching 61 defects again, with three times the random moves, found a lower state at 7 of their 183 stable charges (4%).", "notes": ["In our tests on a few gas molecules, the frozen core of this PAW file for S made S 2p shifts about 6% larger than all-electron ΔSCF's in PySCF.", "In our test on one pair of gas molecules, the frozen core of this PAW file for Mg made the Mg 2p shift 13% larger than all-electron ΔSCF's in PySCF."], "lines": [{"line": "S 2p", "atom": "S1", "which": "the defect's own S", "neighbours_in_r²SCAN": "1 O at 1.70 Å, 3 Hf at 2.50 to 2.65 Å and 1 Mg at 2.66 Å", "Bader_charge_in_r²SCAN_e": -0.13, "against": "the line of S_O(0) in the same crystal", "shift_eV": {"r²SCAN": 2.51, "HSE06": 2.6, "PBEsol": 2.37}, "agreement_between_methods": "The three methods agree on the sign. They span 0.23 eV, or 9% of their mean size.", "parts_in_r²SCAN_eV": {"initial_state": 2.43, "screening": 0.08}, "alignment_and_images_included_in_r²SCAN_eV": -0.08, "reference_sites_in_r²SCAN": [{"neighbours": "5 Hf at 2.37 to 3.18 Å and 8 O at 2.68 to 3.00 Å", "Bader_charge_e": -1.11}]}, {"line": "Mg 2p", "atom": "Mg2", "which": "the defect's own Mg", "neighbours_in_r²SCAN": "6 O at 1.96 to 2.39 Å and 1 S at 2.66 Å", "Bader_charge_in_r²SCAN_e": 1.7, "against": "the line of Mg_Hf(-2) in the same crystal", "shift_eV": {"r²SCAN": 0.78, "HSE06": 0.81, "PBEsol": 0.74}, "agreement_between_methods": "The three methods agree on the sign. They span 0.07 eV, or 9% of their mean size.", "parts_in_r²SCAN_eV": {"initial_state": 0.83, "screening": -0.05}, "alignment_and_images_included_in_r²SCAN_eV": 0.47, "reference_sites_in_r²SCAN": [{"neighbours": "7 O at 2.01 to 2.49 Å", "Bader_charge_e": 1.71}]}, {"line": "O 1s", "atom": "O3", "which": "the O whose bonds the defect changes most, or one of several such, which is on or near a site of its own, 1.7 Å from the nearest part of the defect", "neighbours_in_r²SCAN": "1 S at 1.70 Å, 1 Mg at 2.10 Å and 2 Hf at 2.20 to 2.45 Å", "Bader_charge_in_r²SCAN_e": -1.23, "against": "the line of O on the same kind of site in the perfect crystal", "shift_eV": {"r²SCAN": 1.69, "HSE06": 1.71, "PBEsol": 1.56}, "shift_from_the_mean_line_of_all_its_sites_eV": {"r²SCAN": 1.45, "HSE06": 1.46, "PBEsol": 1.32}, "agreement_between_methods": "The three methods agree on the sign. They span 0.15 eV, or 9% of their mean size.", "parts_in_r²SCAN_eV": {"initial_state": 1.81, "screening": -0.12}, "alignment_and_images_included_in_r²SCAN_eV": 0.0, "reference_sites_in_r²SCAN": [{"share": 0.5, "neighbours": "4 Hf at 2.14 to 2.25 Å", "Bader_charge_e": -1.35, "shift_from_the_mean_eV": 0.24}, {"is_this_atom's": true, "share": 0.5, "neighbours": "3 Hf at 2.04 to 2.14 Å", "Bader_charge_e": -1.29, "shift_from_the_mean_eV": -0.24}]}], "structure_in_r²SCAN": {"shape": "One S lies between the sites, with 1 O at 1.70 Å, 3 Hf at 2.50 to 2.65 Å and 1 Mg at 2.66 Å. One Mg lies 0.33 Å from a 7-fold site of Hf, with 6 O at 1.96 to 2.39 Å and 1 S at 2.66 Å. A 3-fold site of O is empty, 1.28 Å from the S and 2.36 Å from the Mg. Those two atoms are 2.66 Å apart. The empty site of O is of kind 2 of 2, which has 3 Hf at 2.04 to 2.14 Å in the perfect crystal.", "largest_force_eV_per_Å": 0.03, "triplet_above_the_closed_shell_at_this_structure_and_k_point_eV": 3.16, "nearest_and_most_shifted_atoms": {"columns": "atom, x, y and z (Å from the defect's middle), Bader charge (e), and initial-state shift (eV; Hf 4f, Mg 2p, O 1s and S 2p) from its own site in the perfect crystal, or for one of the defect's own atoms from its reference", "rows": ["S1 0.619 -0.940 0.207 -0.13 +2.43", "Mg2 -0.714 0.944 -1.107 +1.70 +0.83", "O3 0.547 -0.691 -1.473 -1.23 +1.81", "O4 -1.349 2.193 -2.483 -1.38 -0.40", "O5 1.078 1.794 -0.630 -1.32 -0.30", "O6 -1.752 2.223 0.188 -1.38 -0.27", "Hf7 1.951 1.164 1.114 +2.56 +0.04", "Hf8 -1.286 -1.641 1.665 +2.56 -0.04", "O9 -1.786 -0.424 -2.664 -1.36 -0.31", "O10 -2.210 -0.496 0.082 -1.37 -0.24", "O11 -0.258 -0.693 3.259 -1.31 +0.26", "O12 0.517 -2.746 2.004 -1.28 +0.00", "Hf13 2.338 -1.963 -1.410 +2.60 +0.12", "O14 3.138 -0.432 -0.096 -1.33 -0.19", "O15 0.601 2.448 1.921 -1.30 +0.12", "O16 1.118 -3.532 -0.775 -1.29 -0.08", "O17 -2.209 -3.086 2.844 -1.34 +0.32"]}, "references": {"Mg_Hf(-2)": "One Mg lies on a 7-fold site of Hf, with 7 O at 2.01 to 2.49 Å.", "S_O(0)": "One S lies 0.70 Å from a 3-fold site of O, with 4 Hf at 2.37 to 3.05 Å and 8 O at 2.68 to 3.00 Å. The site of O that holds S is of kind 2 of 2, which has 3 Hf at 2.04 to 2.14 Å in the perfect crystal."}, "primitive_cell_Å": ["5.1136 0.0000 -0.0068", "0.0000 5.1816 0.0000", "-0.8647 0.0000 5.2237"], "supercell_matrix": [[-1, 2, -1], [1, 2, 1], [2, -1, -1]], "nearest_image_Å": 12.4}, "run_times": ["r²SCAN relaxation in VASP, with core levels and a triplet's single point, 3 runs (144 atoms): 495 to 708 s each on 16 vCPUs (AMD EPYC).", "r²SCAN relaxation of the perfect cell in VASP, with core levels and Bader charges (144 atoms): 341 s on 16 vCPUs (AMD EPYC).", "r²SCAN single point in VASP, and its Bader charges in critic2, 4 runs (144 atoms): 274 to 359 s each on 16 vCPUs (AMD EPYC, Intel Xeon).", "r²SCAN single points without a core hole and with each, in VASP, from a semilocal warm-up, 4 runs (144 atoms): 305 to 951 s each on 16 vCPUs (AMD EPYC, Intel Xeon).", "HSE06 single point without a core hole, in VASP, from a semilocal warm-up, 4 runs (144 atoms): 1,096 to 2,210 s each on 16 vCPUs (AMD EPYC, Intel Xeon).", "HSE06 single point with a core hole, in VASP, from a semilocal warm-up, 7 runs (144 atoms): 1,254 to 2,300 s each on 16 vCPUs (AMD EPYC, Intel Xeon).", "PBEsol single points without a core hole and with each, in VASP, from a semilocal warm-up, 4 runs (144 atoms): 185 to 753 s each on 16 vCPUs (AMD EPYC).", "PBEsol single point without a core hole, in VASP, from a semilocal warm-up (144 atoms): 222 s on 16 vCPUs (AMD EPYC)."]}